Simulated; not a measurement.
{"subject": "Diffusion of one S adatom on Mo(100)", "series": ["Adatoms on Mo(100), in which the adatom changes", "S adatoms on metals' bcc (100) faces, in which the substrate's metal changes"], "substrate": "The cell has Mo₉₆ and one adatom, in 12.52 × 12.52 Å at 90°, and is 23.3 Å high. It was cut from the bcc crystal (a = 3.130 Å in PBEsol), and its lowest 32 atoms are held. The clean slab was relaxed in each semilocal method, also from one random shake, which found nothing lower by over 0.02 eV. No other reconstruction was tried, whatever the real face does.", "method": {"PBEsol": "Plane-wave PAW in the DFT code, with a cutoff of 420 eV (the middle of a smooth one), 3 × 3 k-points centred on Γ, Gaussian smearing of 0.15 eV extrapolated to zero, and a dipole correction. Sites and saddles were run without spin, unless a test of each found a lower magnetic state. Each site and saddle is converged to 0.03 eV/Å on DFT's own forces, and each saddle's DFT curvature along its path is negative or nearly zero, unless a doubt says otherwise. Forces had an SCF tolerance of 1e-6 eV an atom, which is looser than the default. Each energy had the default, and the program's search for lower electronic states. In a magnetic slab that search keeps the order of the slab's moments.", "r²SCAN+rVV10": "Converged in the same way at its own lattice constant (+0.4%), with a cutoff of 450 eV. Its points began at PBEsol's, and it had no search of its own for other sites or paths.", "RPBE": "Converged in the same way at its own lattice constant (+1.4%), with a cutoff of 420 eV. Its points began at PBEsol's, and it had no search of its own for other sites or paths.", "search": "The learned potential PET-MAD-S v1.6.0 and then PET-OMat-S v1.0.0, corrected to this case's 46 PBEsol points, proposed the structures. From 9 unlike places it found 2 sites and traced 7 paths between sites. Exchange with the surface's atoms isn't covered. Every energy here is DFT's, but which sites a saddle joins, and the stability of each point in other directions, rest on that corrected potential.", "left_out": "The energies have no zero-point or thermal part, and no spin–orbit coupling. The cell is neutral, and the surface has no defects but those named."}, "known_errors": ["Against 87 measured barriers on flat faces, mostly of metals, r²SCAN+rVV10's median error is 26% (0.08 eV), more often too high than too low, which misses our mark of 20%. Between cases that share an adatom or a substrate and differ by over 0.1 eV, it has the right order in 169 of 186 pairs, with a mean error of 47% of the mean difference. The measurements have errors too, and those of different laboratories sometimes differ severalfold. On the 67 that all three have, the median errors are 25% in r²SCAN+rVV10, 26% in PBEsol and 19% in RPBE.", "Against 26 measured adsorption energies of metal atoms, nearly all on metals, r²SCAN+rVV10's median error is 26% (0.53 eV; always guessing the measured median gives 15%), and it binds too strongly in 21. That misses our mark of 10%.", "A harder search from other starts, begun on another potential, was made for 24 random cases of this sort. It changed none of 31 barriers by over 0.03 eV, and 2 more had a value in only one of the searches. Rearranged structures are only met by chance, and it met one over 0.1 eV below the usual search's lowest in 1 of those cases. In one its lowest site was 1.6 eV (20%) higher.", "In 15 random cases on flat metals, two more layers with a finer k-mesh and more vacuum changed barriers by a mean of 0.01 eV (2% of their mean size) and at most 0.03 eV, and adsorption energies by a mean of 0.04 eV (1% or less of their mean size) and at most 0.14 eV. In 1 case the larger cell gave no barrier. In one more the two cells' lowest sites were unlike structures, 2.8 eV apart.", "In 11 random cases on flat metals, a wider cell changed barriers by a mean of 0.01 eV (3% of their mean size) and at most 0.07 eV, and adsorption energies by a mean of 0.04 eV (1% of their mean size) and at most 0.11 eV. In one more the two cells' lowest sites were unlike structures, 1.1 eV apart."], "meanings": "An adsorption energy is from the clean slab and the free atom, and is negative where the atom binds. A barrier for hopping is the highest saddle on the lowest route that was found from the adatom's lowest site to a copy of it, less that site's energy. A structure counts as rearranged, and not as a site, if an atom of the slab has left its place, or if the adatom lies over 2 Å below where it would touch the slab from above (by covalent radii).", "doubts": ["Some of these results are doubtful; see the notes after them."], "energies_eV": {"barrier for hopping, in the easiest direction": {"PBEsol": 1.09, "r²SCAN+rVV10": 1.002, "RPBE": 0.83}, "adsorption energy": {"PBEsol": -7.306, "r²SCAN+rVV10": -6.965, "RPBE": -6.233}}, "agreement_between_methods": ["The barrier for hopping spans 0.260 eV among these 3 methods, or 27% of their mean size.", "The adsorption energy spans 1.073 eV among these 3 methods, or 16% of their mean size.", "They agree on the sign of each energy that more than one of them gives."], "rates_per_second": {"about": "At 25, 100, 250 and 400 °C, for crossing one copy of that saddle from the site that its barrier counts from, by transition-state theory with no tunnelling or recrossing. Every method takes PBEsol's prefactors, which treat the adatom alone, on a held slab, as a quantum harmonic oscillator. The prefactors haven't been checked against measurements, and an error of 0.1 eV in a barrier changes a rate 49-fold at 25 °C and 5.6-fold at 400 °C.", "hopping, in the easiest direction": {"prefactor": "6.2e12, 6.1e12, 6.1e12, 6.1e12 (from vibrations of 7.0, 7.5 and 7.7 THz at the site, and 6.7 and 10.1 THz across the saddle)", "PBEsol": "2.3e-6, 1.2e-2, 1.9e2, 4.2e4", "r²SCAN+rVV10": "7.1e-5, 1.8e-1, 1.4e3, 1.9e5", "RPBE": "5.7e-2, 3.8e1, 6.1e4, 3.7e6", "fastest_over_slowest": "2.5e4, 3.2e3, 3.2e2, 88"}}, "routes_in_PBEsol": {"barrier for hopping, in the easiest direction": "Routes of this height span the whole plane. On the corrected potential one of them has 2 moves, of 3.1 and 3.1 Å, and advances by (-3.1, 3.1) Å."}, "sites_and_saddles_in_PBEsol": {"lowest site": {"place": "0.2 Å from a fourfold hollow", "nearest_neighbours_A": "1 Mo at 2.45, 2 Mo at 2.47, 1 Mo at 2.48, 1 Mo at 2.67", "height_over_the_clean_slab's_outermost_atom_A": 1.2, "most_displaced_atom_of_the_slab": "Mo, by 0.25 Å", "adatom's_Bader_charge_e": -0.95, "adatom's_Hirshfeld_moment_muB": 0.0, "change_in_the_work_function_eV": -0.09, "atoms_around_the_adatom_A": "S 0.00 0.00 0.00; Mo -1.51 -1.51 -1.19; Mo -1.47 1.60 -1.18; Mo 1.60 -1.47 -1.18; Mo 1.54 1.54 -1.19; Mo 0.01 0.01 -2.67; Mo -3.13 0.01 -2.61; Mo 0.01 -3.13 -2.61; Mo 0.02 3.16 -2.62; Mo 3.16 0.02 -2.62"}, "saddle of the hop": {"energy_over_the_lowest_site_eV": 1.09, "place": "a bridge", "nearest_neighbours_A": "2 Mo at 2.32", "height_over_the_clean_slab's_outermost_atom_A": 1.83, "most_displaced_atom_of_the_slab": "Mo, by 0.24 Å", "adatom's_Bader_charge_e": -0.77, "adatom's_Hirshfeld_moment_muB": 0.0, "change_in_the_work_function_eV": 0.09, "adatom's_rough_share_of_the_motion_along_the_path": 0.81, "atoms_around_the_adatom_A": "S 0.00 0.00 0.00; Mo 0.02 1.51 -1.76; Mo -0.01 -1.51 -1.76; Mo -1.57 0.00 -3.25; Mo 1.59 0.00 -3.25; Mo -3.07 -1.62 -1.86; Mo 3.08 1.62 -1.86; Mo -3.18 1.64 -1.86; Mo 3.19 -1.65 -1.86"}, "other site 1": {"energy_over_the_lowest_site_eV": -0.002, "place": "a fourfold hollow", "nearest_neighbours_A": "1 Mo at 2.45, 2 Mo at 2.47, 1 Mo at 2.48, 1 Mo at 2.66", "height_over_the_clean_slab's_outermost_atom_A": 1.2, "most_displaced_atom_of_the_slab": "Mo, by 0.44 Å", "adatom's_Bader_charge_e": -0.96, "adatom's_Hirshfeld_moment_muB": 0.0, "change_in_the_work_function_eV": -0.09, "atoms_around_the_adatom_A": "S 0.00 0.00 0.00; Mo -1.52 -1.52 -1.19; Mo -1.47 1.61 -1.17; Mo 1.61 -1.47 -1.18; Mo 1.54 1.54 -1.19; Mo 0.02 0.02 -2.66; Mo -3.13 0.01 -2.60; Mo 0.01 -3.13 -2.60; Mo 0.02 3.16 -2.62; Mo 3.16 0.02 -2.62"}}, "clean_surface": {"work_function_eV": {"PBEsol": 4.1, "r²SCAN+rVV10": 4.1, "RPBE": 3.81}, "top_layer's_d_band_centre_from_the_Fermi_level_eV": {"PBEsol": {"Mo": -0.02}}, "largest_Hirshfeld_moment_of_an_atom_muB": {"PBEsol": 0.0, "r²SCAN+rVV10": 0.69, "RPBE": 0.0}}, "free_atom": {"moment_muB": {"PBEsol": 2.0, "r²SCAN+rVV10": 2.0, "RPBE": 2.0}}, "notes_on_the_results": {"doubts": ["At the other site 1 an atom far from the adatom has moved by 0.4 Å, so its energy probably depends on the cell's size.", "The clean slab is magnetic in r²SCAN+rVV10 (up to 0.69 μB on an atom), but not in PBEsol and RPBE. That magnetism may be an error of the functional, which its values then carry."]}, "run_times": ["r²SCAN+rVV10 relaxation of a bulk metal in the DFT code (1 atoms): 9 s on 8 vCPUs (AMD EPYC).", "r²SCAN+rVV10 relaxation of a clean slab (96 atoms): 3,451 s on 16 vCPUs (AMD EPYC).", "PBEsol relaxation of a bulk metal in the DFT code (1 atoms): 7 s on 8 vCPUs (AMD EPYC).", "PBEsol relaxation of a clean slab, 2 runs (96 atoms): 278 to 531 s each on 16 vCPUs (AMD EPYC).", "search for sites and paths on the learned potential PET-MAD-S v1.6.0 (97 atoms): 487 s on 8 vCPUs (Intel Xeon).", "PBEsol single points that steer the search in the DFT code, 5 runs (97 atoms): 11 to 17 s each on one H100.", "search for sites and paths on the learned potential PET-OMat-S v1.0.0, corrected to the DFT points so far, 4 runs (97 atoms): 274 to 995 s each on 8 vCPUs (AMD EPYC, Intel Xeon).", "PBEsol points that settle a minimum, and its search for lower states, in the DFT code, 2 runs (97 atoms): 45 to 81 s each on one H100.", "PBEsol points that settle a saddle, and its search for lower states, in the DFT code, 4 runs (97 atoms): 56 to 119 s each on one H100.", "PBEsol single point of a clean slab, with the search for lower states, in the DFT code (96 atoms): 424 s on 16 vCPUs (AMD EPYC).", "PBEsol states of a free atom in the DFT code (1 atoms): 37 s on 8 vCPUs (AMD EPYC).", "PBEsol single points for the adatom's vibrations in the DFT code, 3 runs (97 atoms): 23 to 31 s each on one H100.", "r²SCAN+rVV10 single point of a clean slab, with the search for lower states, in the DFT code (96 atoms): 1,305 s on 16 vCPUs (AMD EPYC).", "r²SCAN+rVV10 states of a free atom in the DFT code (1 atoms): 236 s on 8 vCPUs (AMD EPYC).", "r²SCAN+rVV10 points that settle a saddle, and its search for lower states, in the DFT code, 2 runs (97 atoms): 155 to 195 s each on one H100.", "r²SCAN+rVV10 points that settle a minimum, and its search for lower states, in the DFT code, 2 runs (97 atoms): 134 to 135 s each on one H100.", "RPBE relaxation of a bulk metal in the DFT code (1 atoms): 7 s on 8 vCPUs (AMD EPYC).", "RPBE relaxation of a clean slab, 2 runs (96 atoms): 254 to 824 s each on 16 vCPUs (AMD EPYC).", "RPBE single point of a clean slab, with the search for lower states, in the DFT code (96 atoms): 613 s on 16 vCPUs (AMD EPYC).", "RPBE states of a free atom in the DFT code (1 atoms): 31 s on 8 vCPUs (AMD EPYC).", "RPBE points that settle a saddle, and its search for lower states, in the DFT code, 2 runs (97 atoms): 79 to 86 s each on one H100.", "RPBE points that settle a minimum, and its search for lower states, in the DFT code, 2 runs (97 atoms): 74 to 100 s each on one H100."]}